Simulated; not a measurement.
{"formula": "In2AsP", "space_group": "I-42d", "property": "point defect", "of": {"defect": "P on In's site"}, "method": {"name": "r²SCAN+rVV10 supercell at one k-point, searched from several starting structures in PBEsol, corrected for its size, and set against HSE06's band edges", "program": "VASP 6.6.1, with our DFT code for the band edges and the permittivity, and pydefect 0.10.1 for the correction", "known_error": "This sort of defect wasn't checked systematically, but donors' levels deeper than 0.1 eV were 0.4 eV from measured ones on average, and anion vacancies' 0.6 eV; formation energies were 0.5 eV off for Schottky and Frenkel pairs, nearly all in halides, and a like calculation of neutral oxygen vacancies was 0.8 eV off."}, "notes": ["Charges from +2 to −2 were calculated, in a supercell of 48 atoms whose images lie 11.2 Å apart. There, at one mean-value k-point, away from Γ, VASP relaxed 17 defect structures with PBEsol, and then, with r²SCAN+rVV10, the best at each charge that the defect held. A relaxation stops, often at its first step in the second functional, once it is predicted to gain under 4 meV more in the first or 8 meV in the second, and that gain is counted. One that runs out of steps may have up to 50 meV left. The size correction (after Kumagai and Oba) uses a static permittivity of 13.9."], "caution": "Some of these results are doubtful; see the notes after them.", "structure": {"cell": {"a": 5.984, "c": 11.958}, "sites": [["In", "8d", 0.2606, 0.25, 0.125], ["As", "4a", 0, 0, 0], ["P", "4b", 0, 0, 0.5]], "relaxed_in": "r²SCAN+rVV10", "starting_structure": "a calculated one from the Alexandria database"}, "values": {"host_band_gap_eV": 0.91, "stable_charges": [2, 1, 0], "transition_levels": [{"charges": "+2/+1", "above_valence_band_eV": 0.62, "below_conduction_band_eV": 0.28}, {"charges": "+1/0", "above_valence_band_eV": 0.78, "below_conduction_band_eV": 0.13}], "formation_energy_with_fermi_level_at_valence_band_top_eV": {"+2": 0.5, "+1": 1.13, "0": 1.91, "-1": 3.31}, "formation_energy_with_fermi_level_in_mid_gap_eV": 1.41, "growth_for_these_energies": {"favours_the_defect": "most", "chemical_potentials_from_elements_at_0_K_eV": {"P": 0.0, "In": -0.7}, "in_equilibrium_with": ["elemental P", "solid InAs from the Materials Project"]}, "opposite_growth": {"chemical_potentials_from_elements_at_0_K_eV": {"P": -0.7, "In": 0.0}, "in_equilibrium_with": ["elemental In", "solid InAs from the Materials Project"], "adds_to_formation_energy_eV": 1.41}, "unpaired_electrons": {"+2": 0, "+1": 1, "0": 0}, "capture_of_a_carrier": {"charge_before": 1, "captures": "hole", "zero_phonon_line_eV": 0.62, "relaxation_energy_eV": 0.23, "mean_phonon_energy_meV": 25, "huang_rhys_factor": 8.9, "classical_barrier_to_nonradiative_capture_eV": 0.17, "emission_peak_if_radiative_eV": 0.4, "emission_width_at_300_K_eV": 0.27}}, "ground_state": {"method": "r²SCAN+rVV10", "program": "our DFT code", "energy_above_hull_meV_per_atom": 2, "magnetic_order": "none"}, "notes_on_the_results": {"notes": ["Aligned by the mean electrostatic potential, HSE06's valence-band top lies 0.18 eV below r²SCAN+rVV10's, and its conduction-band bottom 0.14 eV above r²SCAN+rVV10's, whose gap is 0.59 eV with the supercell's settings. Unless it is said below, a deep level stays put while those edges move, so its depth changes by that edge's shift.", "At a charge of +2, it has 2 P at 2.24 Å and 2 As at 2.39 Å, where In had 2 P at 2.55 Å and 2 As at 2.63 Å. At a charge of +1, with one unpaired electron and 56% of the atoms' spin on one As and two P, it has 2 P at 2.29 to 2.31 Å and 2 As at 2.42 to 2.49 Å, where In had 2 P at 2.55 Å and 2 As at 2.63 Å. At a charge of 0, it has 2 P at 2.24 Å and 1 As at 2.39 Å, where In had 2 P at 2.55 Å and 2 As at 2.63 Å, and lies 1.3 Å off the site.", "These energies put the crystal 2 meV per atom above its competing phases of other formulas, which is within the functional's error, so it is taken as level with them, which narrows the chemical potentials' range or fixes them.", "At a charge of +1 the defect can capture a hole from the valence-band top, which frees 0.62 eV. The atoms then move, by 2.7 amu^½ Å in mass-weighted distance, and give 0.23 eV to phonons, so the emission peaks at 0.40 eV. Of that relaxation, 0.04 eV is the correction for the cell's size, mostly for the ions' polarisation beyond it. The motion and its forces are only those within the cell. By the forces that set off that motion, the phonons' mean energy is 25 meV, and so the Huang–Rhys factor is 8.9. That makes the band 0.18 eV wide at half its height in the cold, and 0.27 eV at 300 K. The two states' parabolas cross 0.17 eV up, which is the classical barrier to capture without light. Any error in HSE06's gap passes into these energies. Stiff modes rule the phonons' mean energy, so the Huang–Rhys factor is a lower bound. In our tests in GaN, this method's emission peaks were 0.15 to 0.9 eV too low.", "With the Fermi level at the valence-band top, the formation energy is 5.36 eV at a charge of −2. By these runs that charge is never stable, and in a larger cell the defect may not keep it.", "The charge +1 is stable by only 0.08 eV, which is within this method's error, so it may not be stable at all. Only the nearest neighbours are listed, so longer bonds may be left out.", "The remaining notes are on the crystal's structure and ground state.", "At its size, the gap in r²SCAN+rVV10 is typically 20 to 40% too narrow, by our tests, and can be under half the real one."]}, "run_times": {"this_property": ["Our DFT code, r²SCAN single point, 2 runs (8 atoms): 8 s (75 k-points) and 11 s (200 k-points) on 4 vCPUs (AMD EPYC).", "Our DFT code, r²SCAN single point with band energies, 3 runs (8 atoms): from 8 s (147 k-points, bands at 3 k-points) to 22 s (147 k-points, bands at 70 k-points) on 4 vCPUs (AMD EPYC), summing to 42 s.", "Our DFT code, HSE06 single point (8 atoms, 75 k-points): 27 s on 16 vCPUs (AMD EPYC).", "Our DFT code, r²SCAN DFPT Γ-point phonons, permittivity and Born charges with their ground state (8 atoms, 200 k-points, further k-points of its own for the field's response): 44 s on 16 vCPUs (AMD EPYC).", "pydefect, finite-size charge corrections, 19 runs: 2 to 3 s each on 4 vCPUs, summing to 41 s.", "Its runs, timed or not, include those on the perfect crystal, and any on an element, but not those behind its hull of competing phases."]}}